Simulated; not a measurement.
{"material": "amorphous SiO₂/largely crystalline HfO₂ with an oxide layer of 75% Li and 25% Ba", "family": "dipole layers between amorphous silica and largely crystalline hafnia", "design": {"dopant": "Li", "codopant": "Ba", "share": 25}, "added_cations_1e14_per_cm2": {"Ba": 1.81, "Li": 5.44}, "method": "Learned potentials made this structure. NEP89 quenched the two films, and PET-MAD relaxed them, and then, with every mass set to 25 u, melted the middle of the stack at 5000 K, held it at 3200 K for 4.5 ps, cooled it to 1400 K in 9 ps and then to 100 K, and relaxed it. r²SCAN at 500 eV (PAW, Γ point, dipole correction) then relaxed it for up to 12 steps, towards 0.12 eV/Å. Atoms tagged 0 stayed where the potentials put them, and those tagged 2 moved as one body. The undoped stacks' and crystalline oxides' values were calculated beforehand in the DFT code, with the same PAW files. A threshold shift is the vacuum step of a blank, which is the same stack with a layer of HfO₂, less this stack's.", "check_against_measurements": "This method missed its check: for six elements, differences between mean shifts were 0.32 V off, where 0.25 was allowed and predicting no change gives 0.44. That supports a large change's direction, and not its size. The other quantities are unchecked. No measured shift was compared for Ba. No measured shift was compared for Li.", "limits": "There is no silicon channel, gate metal or fixed charge, and the layer was put at the interface by hand. The potentials have no explicit long-range electrostatics. PET-MAD's energies favour large dipoles more than r²SCAN's do, so it probably exaggerates differences between layers. The slab's free faces can set its gap. The melt's height is fixed by an assumed volume for each oxide, which the added thickness mostly repeats.", "note": "This is one small glass. Its step scatters from glass to glass by 0.6 to 1.2 V, depending on the layer, so only the mean of many is a prediction. A state's shares are as the DFT code divides it among the atoms, and another division would give other shares.", "zero_of_the_shifts": "The blank only adds HfO₂ to HfO₂, which should shift nothing, yet its vacuum step lies 0.26 ± 0.05 V from that of the stack with no layer, for an unknown cause. So the zero of these shifts is unsure by about that much, and those from the blank were mostly more negative than the measured ones.", "threshold_shift_of_all_cells_V": {"mean": -1.077, "standard_error": 0.077, "cells": 126, "mean_from_the_stack_with_no_layer": -0.805}, "r2SCAN": {"vacuum_step_hafnia_less_silica_eV": -1.047, "slab_gap_eV": 3.622, "highest_filled_state_shares": {"O": 0.93, "Si": 0.03, "Hf": 0.0, "Li": 0.04, "Ba": 0.0}, "lowest_empty_state_shares": {"O": 0.4, "Si": 0.0, "Hf": 0.6, "Li": 0.0, "Ba": 0.0}, "threshold_shift_V": -0.37, "largest_force_left_eV_per_angstrom": 0.12, "dopants": {"Ba": {"effective_coordination_number": 5.66, "oxygen_bond_angstrom": 2.84, "share_of_its_oxygens_on_Si": 0.69, "share_of_its_oxygens_on_Hf": 0.62}, "Li": {"effective_coordination_number": 2.73, "oxygen_bond_angstrom": 1.9, "share_of_its_oxygens_on_Si": 1.0, "share_of_its_oxygens_on_Hf": 0.23}}, "Si_O_Si_bridges": 37, "oxygens_on_one_Si": 22, "O_O_bonds": 0}, "structure_from_the_learned_potentials": {"cell_angstrom": [10.5, 10.5, 28.0], "elements": "O O O O O O Si O O O O O Si Si O O Si O O Si O O Si Si O O O Si O Si Si O O O O O Si O O O Si O O Si Si Si O Si Si Si Si Si O O Si Si O O O O O Si O O Si O O O O O O O Hf O Hf Hf O Hf Hf Hf O Hf O O O O O O O Hf Hf O Hf Hf O O O O Hf O O O Hf O O O O Hf O O O O O Hf O O O Hf Hf Hf O Hf O O O Hf Hf O O O O O O O O O O Hf Hf O O O Hf O O Li Li Ba Li O Li O Ba O Li Li O", "tags": "1101110100001111010000111111010101100110101000101111100111111001100000012111212122221221212121112122112121121112211121111222212211221222212111221111111111111", "positions_angstrom": [[9.053, 2.617, 11.559], [10.376, 6.956, 11.935], [5.738, 10.232, 6.352], [5.037, 6.255, 13.256], [6.753, 2.801, 14.116], [4.603, 1.52, 10.65], [6.43, 6.566, 7.581], [5.833, 8.83, 13.37], [1.25, 0.537, 7.466], [0.655, 1.933, 5.345], [3.642, 8.702, 6.791], [6.142, 5.999, 9.102], [6.474, 2.843, 15.68], [5.002, 6.608, 10.069], [10.064, 1.325, 9.135], [3.202, 7.894, 14.406], [0.728, 7.141, 7.982], [2.316, 1.986, 9.365], [9.621, 7.134, 5.435], [8.644, 1.46, 8.32], [10.139, 5.967, 7.739], [3.02, 0.403, 5.673], [3.95, 5.322, 12.49], [0.139, 2.998, 11.895], [3.478, 4.284, 17.371], [1.59, 9.872, 13.009], [0.146, 9.528, 10.9], [1.951, 6.873, 14.076], [0.461, 9.756, 5.24], [3.627, 8.239, 15.921], [0.999, 1.764, 8.502], [4.201, 5.477, 10.89], [2.16, 6.698, 7.329], [0.854, 7.301, 9.582], [8.58, 4.804, 10.116], [4.944, 6.432, 6.866], [1.363, 0.512, 5.849], [7.74, 2.419, 9.232], [6.621, 3.445, 11.366], [7.773, 0.113, 8.094], [3.486, 0.897, 9.701], [8.379, 9.39, 5.923], [4.669, 0.694, 13.635], [7.14, 9.61, 6.98], [4.124, 10.233, 6.73], [3.674, 7.267, 7.501], [0.704, 7.917, 14.38], [10.28, 2.947, 6.33], [10.213, 7.946, 10.688], [6.13, 10.403, 13.73], [1.284, 10.468, 11.506], [8.001, 3.41, 10.529], [7.587, 6.805, 12.945], [0.056, 8.493, 7.386], [9.87, 8.713, 5.933], [0.689, 9.599, 14.385], [0.916, 1.506, 11.805], [2.657, 10.29, 10.616], [7.372, 9.824, 17.591], [2.475, 6.096, 12.722], [6.894, 0.09, 15.175], [9.252, 5.818, 6.383], [8.962, 2.128, 6.868], [5.757, 7.623, 11.108], [6.134, 7.362, 12.733], [9.746, 4.379, 5.739], [3.961, 7.389, 9.096], [6.796, 8.162, 7.644], [7.65, 5.815, 6.788], [4.055, 0.388, 8.224], [0.745, 3.134, 7.646], [0.168, 3.437, 13.457], [5.27, 6.547, 21.23], [0.087, 6.637, 17.062], [5.517, 0.255, 17.02], [5.427, 2.256, 12.33], [5.27, 2.663, 22.703], [6.878, 8.091, 18.57], [3.52, 3.959, 22.333], [1.512, 0.121, 17.497], [1.77, 2.663, 22.706], [7.021, 9.21, 22.331], [0.02, 0.18, 20.945], [7.02, 2.709, 20.749], [4.006, 3.771, 12.937], [5.273, 7.915, 22.701], [5.27, 10.355, 22.755], [8.725, 1.498, 19.148], [3.518, 2.708, 20.748], [1.766, 5.574, 17.148], [3.52, 9.209, 22.331], [8.72, 7.303, 19.104], [7.018, 3.959, 22.333], [10.33, 2.758, 18.596], [10.375, 1.425, 17.007], [3.407, 0.888, 17.379], [3.52, 0.181, 20.941], [10.112, 9.461, 17.398], [8.768, 6.545, 21.231], [0.024, 7.959, 20.745], [1.875, 6.649, 19.002], [8.794, 4.055, 18.605], [0.02, 9.207, 22.332], [1.742, 1.77, 19.023], [3.521, 5.432, 20.944], [5.041, 9.273, 18.47], [5.453, 1.45, 18.947], [1.77, 6.545, 21.229], [3.862, 6.854, 16.813], [7.542, 1.997, 16.724], [4.744, 9.342, 15.825], [8.771, 7.914, 22.702], [8.77, 10.356, 22.76], [7.244, 2.9, 18.673], [5.514, 3.992, 18.81], [1.584, 10.487, 15.407], [0.021, 2.707, 20.751], [8.794, 0.196, 16.391], [0.044, 7.906, 18.56], [3.78, 2.587, 18.502], [1.799, 5.656, 15.121], [5.271, 1.296, 21.23], [3.521, 7.958, 20.746], [1.77, 5.105, 22.756], [5.27, 5.105, 22.758], [5.35, 5.465, 17.448], [1.77, 1.295, 21.233], [8.772, 2.664, 22.706], [6.586, 4.351, 16.276], [0.852, 3.906, 17.32], [8.766, 5.105, 22.759], [7.019, 5.431, 20.943], [5.088, 2.18, 16.225], [7.024, 7.96, 20.745], [1.77, 7.913, 22.7], [7.023, 0.183, 20.943], [1.771, 10.354, 22.758], [3.409, 8.171, 18.74], [0.019, 3.959, 22.335], [9.655, 10.09, 14.622], [5.17, 6.772, 19.129], [6.734, 6.882, 17.071], [8.772, 1.296, 21.234], [0.018, 5.431, 20.945], [1.72, 9.342, 19.098], [1.138, 5.733, 11.344], [10.251, 4.7, 9.414], [2.208, 2.653, 14.731], [7.287, 8.894, 10.228], [0.752, 4.011, 10.84], [8.456, 6.326, 11.198], [2.435, 8.709, 16.923], [9.115, 5.818, 14.643], [8.739, 7.923, 10.107], [3.543, 9.685, 13.429], [8.218, 1.886, 13.086], [6.883, 0.672, 12.512]]}, "structure_after_r2SCAN": {"cell_angstrom": [10.5, 10.5, 28.0], "elements": "O O O O O O Si O O O O O Si Si O O Si O O Si O O Si Si O O O Si O Si Si O O O O O Si O O O Si O O Si Si Si O Si Si Si Si Si O O Si Si O O O O O Si O O Si O O O O O O O Hf O Hf Hf O Hf Hf Hf O Hf O O O O O O O Hf Hf O Hf Hf O O O O Hf O O O Hf O O O O Hf O O O O O Hf O O O Hf Hf Hf O Hf O O O Hf Hf O O O O O O O O O O Hf Hf O O O Hf O O Li Li Ba Li O Li O Ba O Li Li O", "tags": "1101110100001111010000111111010101100110101000101111100111111001100000012111212122221221212121112122112121121112211121111222212211221222212111221111111111111", "positions_angstrom": [[9.066, 2.526, 11.554], [10.341, 6.834, 11.898], [5.738, 10.232, 6.352], [5.087, 6.056, 13.191], [6.839, 2.56, 14.077], [4.571, 1.394, 10.693], [6.43, 6.566, 7.581], [5.869, 8.666, 13.378], [1.25, 0.537, 7.466], [0.655, 1.933, 5.345], [3.642, 8.702, 6.791], [6.142, 5.999, 9.102], [6.726, 2.593, 15.661], [4.978, 6.563, 10.05], [10.065, 1.322, 9.134], [3.367, 7.689, 14.353], [0.728, 7.141, 7.982], [2.321, 1.982, 9.363], [9.621, 7.134, 5.435], [8.644, 1.46, 8.32], [10.139, 5.967, 7.739], [3.02, 0.403, 5.673], [3.994, 5.145, 12.406], [0.155, 2.904, 11.869], [3.74, 4.023, 17.314], [1.719, 9.712, 12.937], [0.089, 9.452, 10.968], [2.124, 6.667, 14.043], [0.461, 9.756, 5.24], [3.845, 7.96, 15.867], [0.999, 1.764, 8.502], [4.224, 5.358, 10.811], [2.16, 6.698, 7.329], [0.846, 7.289, 9.582], [8.585, 4.732, 10.131], [4.944, 6.432, 6.866], [1.363, 0.512, 5.849], [7.721, 2.388, 9.235], [6.626, 3.34, 11.392], [7.773, 0.113, 8.094], [3.459, 0.856, 9.686], [8.379, 9.39, 5.923], [4.772, 0.547, 13.68], [7.14, 9.61, 6.98], [4.124, 10.233, 6.73], [3.674, 7.267, 7.501], [0.875, 7.701, 14.312], [10.28, 2.947, 6.33], [10.182, 7.874, 10.688], [6.222, 10.232, 13.708], [1.287, 10.365, 11.489], [8.002, 3.34, 10.549], [7.602, 6.672, 12.837], [0.056, 8.493, 7.386], [9.87, 8.713, 5.933], [0.879, 9.38, 14.331], [0.927, 1.4, 11.863], [2.581, 10.219, 10.498], [7.626, 9.536, 17.512], [2.526, 5.933, 12.638], [7.053, -0.096, 15.116], [9.252, 5.818, 6.383], [8.962, 2.128, 6.868], [5.7, 7.562, 11.114], [6.142, 7.218, 12.697], [9.746, 4.379, 5.739], [3.961, 7.389, 9.096], [6.796, 8.162, 7.644], [7.65, 5.815, 6.788], [4.055, 0.388, 8.224], [0.745, 3.134, 7.646], [0.2, 3.397, 13.415], [5.554, 6.236, 21.153], [0.36, 6.384, 16.988], [5.755, -0.054, 16.985], [5.469, 2.102, 12.341], [5.553, 2.352, 22.626], [7.153, 7.798, 18.49], [3.803, 3.648, 22.256], [1.778, -0.154, 17.446], [2.054, 2.353, 22.628], [7.305, 8.899, 22.254], [0.304, -0.131, 20.868], [7.303, 2.398, 20.672], [4.032, 3.6, 12.872], [5.556, 7.604, 22.624], [5.553, 10.044, 22.678], [9.01, 1.194, 19.04], [3.802, 2.397, 20.671], [2.023, 5.312, 17.085], [3.804, 8.899, 22.254], [8.997, 7.018, 19.017], [7.301, 3.648, 22.256], [10.611, 2.482, 18.525], [10.665, 1.176, 16.917], [3.685, 0.568, 17.327], [3.804, -0.13, 20.864], [10.374, 9.213, 17.355], [9.052, 6.234, 21.154], [0.307, 7.649, 20.667], [2.149, 6.357, 18.935], [9.07, 3.77, 18.605], [0.304, 8.896, 22.255], [2.014, 1.489, 18.939], [3.805, 5.121, 20.867], [5.317, 8.976, 18.44], [5.742, 1.144, 18.903], [2.053, 6.234, 21.152], [4.105, 6.578, 16.741], [7.883, 1.781, 16.622], [4.969, 9.048, 15.801], [9.054, 7.603, 22.625], [9.053, 10.045, 22.683], [7.519, 2.622, 18.604], [5.786, 3.706, 18.751], [1.832, 10.208, 15.343], [0.304, 2.396, 20.674], [9.05, -0.034, 16.376], [0.316, 7.636, 18.486], [4.093, 2.299, 18.391], [2.055, 5.428, 15.062], [5.555, 0.985, 21.153], [3.805, 7.648, 20.669], [2.053, 4.794, 22.679], [5.553, 4.794, 22.68], [5.598, 5.188, 17.39], [2.053, 0.984, 21.156], [9.055, 2.354, 22.629], [6.871, 4.099, 16.238], [1.117, 3.635, 17.237], [9.05, 4.794, 22.682], [7.302, 5.12, 20.866], [5.385, 1.953, 16.348], [7.307, 7.649, 20.668], [2.053, 7.603, 22.623], [7.306, -0.128, 20.866], [2.054, 10.044, 22.681], [3.679, 7.892, 18.678], [0.302, 3.648, 22.258], [9.859, 9.89, 14.586], [5.449, 6.471, 19.058], [6.958, 6.632, 16.979], [9.056, 0.986, 21.157], [0.301, 5.121, 20.868], [2.004, 9.07, 19.052], [1.138, 5.64, 11.296], [10.244, 4.634, 9.383], [2.17, 2.463, 14.69], [7.303, 8.916, 10.324], [0.755, 3.894, 10.786], [8.393, 6.273, 11.104], [2.658, 8.422, 16.872], [9.292, 5.678, 14.368], [8.714, 7.876, 10.09], [3.638, 9.552, 13.497], [8.276, 1.619, 13.016], [6.924, 0.459, 12.426]]}, "run_times": ["melt and quench of 2 cells with the learned potential PET-MAD, 64 runs (157 atoms): 1,957 to 4,808 s each on 4 vCPUs (AMD EPYC, Intel Xeon).", "r²SCAN relaxation, 126 runs (157 atoms): 85 to 944 s each on 16 vCPUs (AMD EPYC, Intel Xeon).", "HSE06 single point, 4 runs (157 atoms): 383 to 562 s each on 16 vCPUs (AMD EPYC)."]}